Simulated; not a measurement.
{"material": "amorphous Ca₀.₉Al₀.₁O₀.₉N₀.₁ on GaN", "family": "amorphous insulators on GaN and silicon carbide", "design": {"channel": "GaN", "host": "Ca", "guest": "Al", "share": 0.1, "nitrogen": 0.1}, "what": "one cell of amorphous Ca₀.₉Al₀.₁O₀.₉N₀.₁", "formula": "Al6Ca52N6O52", "method": "Quenched from the melt with the learned potential PET-MAD, which also gave the vibrations, and relaxed with its cell in r²SCAN (our DFT code). The gap with vibrations is from one snapshot, so its difference from the gap at rest is noisy. A gap is at Γ. It passes over one filled level for every 20 anions, and up to as many empty ones that are spread over fewer than ten atoms. The optical permittivity is from r²SCAN in VASP.", "check_against_measurements": {"summary": "Barriers for holes were compared with 18 photoemission values from three groups, mostly of simple oxides on GaN. A change of insulator within one group's values was 0.63 eV off, against 1.03 eV for predicting no change, but among the metal oxides alone it was hardly better than predicting no change. Barriers for electrons failed the same check (1.6 eV off, no better than no change), and oxynitrides, the interface's own dipole and the other properties are unchecked.", "properties": {"barrier for holes": {"bar": "missed, with an error in a change of 0.63 eV, where 0.5 was allowed and predicting no change gives 1.03", "least_change_taken_as_resolved": "0.65 eV"}}, "failed": {"barrier for electrons": "an error in a change of 1.63 eV, against a bar of 0.50 and 1.60 for predicting no change"}}, "known_limit": "Against 12 measured cases on GaN and SiC, ten of this method's conduction edges were within about 0.8 eV, as often high as low. MgO's was about 3 eV too low, and that of an oxide of Al and Ti 1.5 eV too high. So a change in the barrier for electrons between insulators was no better than predicting none.", "caveats": ["By our own rule, a cell is partly crystallised if its cations' strongest Bragg peak is over half a perfect crystal's. Glassy ones have 0.15 to 0.4 of it, and some lie between.", "The hybrid's gaps of these glasses can miss those of real films by about 2 eV either way. Silica's is 9.9 eV against a measured 8.9 (Afanas'ev and Stesmans, 2000), and MgO's barriers on GaN are 2.3 eV for holes and 0.1 for electrons, against a measured 1.2 and 2.8 (Supardan and colleagues, 2019)."], "quench_ps": 13.8, "partly_crystallised": false, "gap_ev": {"r2scan": 1.931, "hse06": 2.659, "dielectric_dependent_pbe0": 3.682, "dielectric_dependent_pbe0_with_vibrations": 3.599}, "cations": {"Al": {"anions_around": 4.0, "median_bond_angstrom": 1.8}, "Ca": {"anions_around": 4.981, "median_bond_angstrom": 2.353}}, "largest_force_left_ev_angstrom": 0.054, "structure_from_learned_potential": {"lattice_angstrom": [[12.418, 0.0, 0.0], [0.0, 12.418, 0.0], [0.0, 0.0, 12.418]], "sites_fractional": [["O", 0.4257, 0.9755, 0.5623], ["Al", 0.6537, 0.4148, 0.6467], ["O", 0.8835, 0.9193, 0.6142], ["O", 0.9298, 0.163, 0.6073], ["Ca", 0.8023, 0.0407, 0.733], ["O", 0.6667, 0.3154, 0.7504], ["Ca", 0.1376, 0.591, 0.1095], ["Ca", 0.7746, 0.1778, 0.4793], ["Ca", 0.5147, 0.3596, 0.4404], ["Ca", 0.4802, 0.8112, 0.4938], ["O", 0.8685, 0.1864, 0.8404], ["Ca", 0.5288, 0.2071, 0.6614], ["O", 0.797, 0.7406, 0.1222], ["Ca", 0.4282, 0.3765, 0.8147], ["O", 0.7362, 0.393, 0.2669], ["Ca", 0.8499, 0.8493, 0.9794], ["Ca", 0.6911, 0.2259, 0.8971], ["Ca", 0.1958, 0.1317, 0.0283], ["N", 0.1429, 0.2295, 0.8554], ["Ca", 0.6355, 0.7008, 0.0515], ["O", 0.1785, 0.4318, 0.1899], ["O", 0.6316, 0.208, 0.3712], ["Ca", 0.9735, 0.5705, 0.5287], ["Ca", 0.4865, 0.2396, 0.0873], ["O", 0.6666, 0.0661, 0.5822], ["Ca", 0.8911, 0.5408, 0.7666], ["Ca", 0.8446, 0.1351, 0.1941], ["O", 0.0145, 0.6435, 0.6891], ["Ca", 0.5321, 0.0679, 0.4355], ["O", 0.918, 0.2795, 0.0941], ["Ca", 0.2251, 0.3772, 0.0081], ["Ca", 0.8925, 0.6814, 0.2665], ["O", 0.219, 0.6741, 0.2499], ["O", 0.9826, 0.412, 0.6547], ["O", 0.4243, 0.8863, 0.8195], ["O", 0.8313, 0.4337, 0.9094], ["O", 0.2129, 0.2791, 0.6241], ["Ca", 0.1853, 0.6703, 0.6264], ["Ca", 0.9423, 0.0905, 0.9854], ["N", 0.5066, 0.3668, 0.2372], ["Ca", 0.3496, 0.73, 0.1475], ["Ca", 0.6043, 0.5378, 0.2815], ["Ca", 0.6473, 0.0007, 0.0019], ["O", 0.3895, 0.897, 0.2225], ["Al", 0.2463, 0.1906, 0.7456], ["Al", 0.5163, 0.8166, 0.9031], ["Ca", 0.0967, 0.097, 0.2984], ["O", 0.315, 0.7606, 0.5373], ["O", 0.3646, 0.4713, 0.9634], ["Ca", 0.0948, 0.6482, 0.8589], ["O", 0.0019, 0.4224, 0.4011], ["Al", 0.6346, 0.2893, 0.2552], ["O", 0.8192, 0.6137, 0.4162], ["O", 0.4069, 0.2125, 0.4971], ["Ca", 0.7608, 0.3728, 0.0859], ["Ca", 0.3086, 0.3243, 0.2623], ["O", 0.6794, 0.5342, 0.0498], ["O", 0.492, 0.851, 0.0399], ["O", 0.0849, 0.4841, 0.9301], ["O", 0.9041, 0.699, 0.8835], ["Ca", 0.5564, 0.9541, 0.6925], ["Ca", 0.4997, 0.4809, 0.0743], ["O", 0.5188, 0.6657, 0.1864], ["Ca", 0.9855, 0.0158, 0.5057], ["Ca", 0.204, 0.7944, 0.391], ["N", 0.3877, 0.2022, 0.7794], ["O", 0.809, 0.01, 0.0639], ["O", 0.5274, 0.6752, 0.8888], ["Ca", 0.2248, 0.8638, 0.9172], ["Ca", 0.8204, 0.4344, 0.4115], ["O", 0.0561, 0.086, 0.1276], ["Ca", 0.3501, 0.6184, 0.8686], ["O", 0.9668, 0.5589, 0.166], ["Ca", 0.0042, 0.3887, 0.2179], ["Ca", 0.731, 0.8991, 0.5143], ["N", 0.7126, 0.5417, 0.6963], ["Ca", 0.035, 0.106, 0.7578], ["Ca", 0.4313, 0.0686, 0.8877], ["Ca", 0.9775, 0.3307, 0.9294], ["O", 0.3018, 0.9887, 0.011], ["Ca", 0.6782, 0.7147, 0.7679], ["O", 0.316, 0.42, 0.4461], ["Ca", 0.179, 0.5305, 0.3581], ["Al", 0.4079, 0.96, 0.0983], ["O", 0.2033, 0.061, 0.6859], ["Ca", 0.848, 0.3015, 0.6981], ["N", 0.2834, 0.5383, 0.7197], ["Ca", 0.2711, 0.0707, 0.5117], ["O", 0.5482, 0.5508, 0.4494], ["O", 0.9197, 0.1188, 0.3662], ["O", 0.6773, 0.2187, 0.1373], ["O", 0.1055, 0.6583, 0.4585], ["Ca", 0.0455, 0.2921, 0.5208], ["O", 0.5117, 0.3959, 0.6289], ["O", 0.1433, 0.9711, 0.4245], ["Ca", 0.4014, 0.5366, 0.5736], ["O", 0.9492, 0.9619, 0.8528], ["O", 0.6163, 0.0737, 0.8341], ["O", 0.2313, 0.7045, 0.9897], ["O", 0.3055, 0.2439, 0.1046], ["Ca", 0.6612, 0.4764, 0.8732], ["O", 0.1659, 0.8022, 0.7629], ["O", 0.6605, 0.8443, 0.9025], ["Al", 0.2876, 0.2933, 0.5022], ["O", 0.1986, 0.2236, 0.4085], ["O", 0.5999, 0.905, 0.3866], ["Ca", 0.6805, 0.633, 0.5331], ["O", 0.7311, 0.3484, 0.5436], ["Ca", 0.976, 0.8197, 0.735], ["O", 0.565, 0.3472, 0.9585], ["Ca", 0.2988, 0.8922, 0.6725], ["Ca", 0.147, 0.4138, 0.7438], ["Ca", 0.8631, 0.5868, 0.023], ["Ca", 0.5632, 0.8417, 0.2329], ["O", 0.4977, 0.064, 0.0734], ["N", 0.6235, 0.7967, 0.6164]]}, "structure_after_r2scan": {"lattice_angstrom": [[12.324, 0.241, -0.311], [0.241, 12.426, -0.211], [-0.311, -0.211, 12.146]], "sites_fractional": [["O", 0.4208, 0.9704, 0.5643], ["Al", 0.6546, 0.4082, 0.6442], ["O", 0.891, 0.9337, 0.6172], ["O", 0.9203, 0.1659, 0.6054], ["Ca", 0.7892, 0.0638, 0.7158], ["O", 0.6947, 0.2761, 0.695], ["Ca", 0.1312, 0.5921, 0.1154], ["Ca", 0.7468, 0.1973, 0.4973], ["Ca", 0.5051, 0.3866, 0.4417], ["Ca", 0.4824, 0.7903, 0.4954], ["O", 0.8767, 0.174, 0.8492], ["Ca", 0.5148, 0.2113, 0.6657], ["O", 0.8237, 0.732, 0.1361], ["Ca", 0.4126, 0.4021, 0.8152], ["O", 0.7626, 0.333, 0.2662], ["Ca", 0.851, 0.8479, 0.0037], ["Ca", 0.6977, 0.2449, 0.8779], ["Ca", 0.2118, 0.1395, 0.999], ["N", 0.1305, 0.2434, 0.8407], ["Ca", 0.6516, 0.7019, 0.0717], ["O", 0.1857, 0.4313, 0.1874], ["O", 0.6496, 0.1634, 0.3378], ["Ca", 0.9649, 0.5642, 0.5313], ["Ca", 0.4841, 0.2379, 0.0461], ["O", 0.6604, 0.0621, 0.5705], ["Ca", 0.8972, 0.5374, 0.7802], ["Ca", 0.829, 0.1488, 0.2244], ["O", 0.0059, 0.6429, 0.6938], ["Ca", 0.5288, 0.0609, 0.4309], ["O", 0.9323, 0.2596, 0.1016], ["Ca", 0.2292, 0.3947, 0.0029], ["Ca", 0.9093, 0.6674, 0.2882], ["O", 0.2186, 0.6725, 0.2595], ["O", 0.9776, 0.413, 0.6386], ["O", 0.4534, 0.8765, 0.8017], ["O", 0.8249, 0.4112, 0.9085], ["O", 0.2138, 0.2758, 0.6113], ["Ca", 0.1681, 0.6834, 0.6287], ["Ca", 0.9464, 0.0855, 0.0098], ["N", 0.5161, 0.3679, 0.2401], ["Ca", 0.3412, 0.7294, 0.1514], ["Ca", 0.6129, 0.5612, 0.3052], ["Ca", 0.6619, 0.0335, 0.0104], ["O", 0.3662, 0.9116, 0.2008], ["Al", 0.24, 0.1977, 0.743], ["Al", 0.5279, 0.813, 0.9077], ["Ca", 0.1176, 0.0836, 0.2794], ["O", 0.3114, 0.746, 0.5474], ["O", 0.3621, 0.5036, 0.9837], ["Ca", 0.1188, 0.6415, 0.8536], ["O", 0.0126, 0.4251, 0.4027], ["Al", 0.6326, 0.2711, 0.2451], ["O", 0.7944, 0.5969, 0.4036], ["O", 0.4165, 0.2183, 0.4949], ["Ca", 0.7689, 0.3639, 0.0881], ["Ca", 0.3211, 0.322, 0.2528], ["O", 0.6934, 0.5318, 0.0707], ["O", 0.4561, 0.8224, 0.0281], ["O", 0.0625, 0.4932, 0.9327], ["O", 0.8661, 0.6967, 0.882], ["Ca", 0.5656, 0.9488, 0.6843], ["Ca", 0.5107, 0.4854, 0.0866], ["O", 0.5267, 0.6765, 0.1973], ["Ca", 0.9872, 0.0222, 0.4995], ["Ca", 0.1947, 0.7926, 0.3971], ["N", 0.3794, 0.2175, 0.7957], ["O", 0.8208, 0.0091, 0.0967], ["O", 0.5517, 0.6698, 0.8894], ["Ca", 0.1472, 0.8874, 0.9575], ["Ca", 0.8271, 0.4205, 0.4046], ["O", 0.1052, 0.0449, 0.0963], ["Ca", 0.3553, 0.6516, 0.8883], ["O", 0.9722, 0.5397, 0.18], ["Ca", 0.0217, 0.3706, 0.2253], ["Ca", 0.7354, 0.8903, 0.5076], ["N", 0.7199, 0.5272, 0.7058], ["Ca", 0.033, 0.0899, 0.7635], ["Ca", 0.4328, 0.0554, 0.8644], ["Ca", 0.984, 0.3229, 0.942], ["O", 0.2954, 0.9836, 0.9591], ["Ca", 0.7003, 0.718, 0.7838], ["O", 0.3136, 0.4251, 0.4508], ["Ca", 0.1725, 0.5305, 0.3602], ["Al", 0.3892, 0.9499, 0.0664], ["O", 0.2038, 0.0644, 0.6867], ["Ca", 0.8742, 0.303, 0.7175], ["N", 0.2697, 0.5521, 0.7399], ["Ca", 0.2734, 0.0702, 0.5152], ["O", 0.523, 0.5852, 0.4607], ["O", 0.9583, 0.1453, 0.3648], ["O", 0.6648, 0.2129, 0.105], ["O", 0.0747, 0.6698, 0.4488], ["Ca", 0.0426, 0.2752, 0.4998], ["O", 0.5091, 0.4062, 0.6499], ["O", 0.1453, 0.9709, 0.4231], ["Ca", 0.3884, 0.5559, 0.5862], ["O", 0.9745, 0.9431, 0.886], ["O", 0.6202, 0.0847, 0.8262], ["O", 0.2084, 0.7157, 0.0043], ["O", 0.3131, 0.2551, 0.0858], ["Ca", 0.6565, 0.5016, 0.8821], ["O", 0.1557, 0.8095, 0.7712], ["O", 0.6632, 0.8518, 0.9414], ["Al", 0.2899, 0.294, 0.4923], ["O", 0.2096, 0.2232, 0.3872], ["O", 0.5873, 0.8915, 0.3891], ["Ca", 0.6815, 0.6206, 0.5471], ["O", 0.686, 0.3795, 0.503], ["Ca", 0.9628, 0.8186, 0.744], ["O", 0.5638, 0.3654, 0.9363], ["Ca", 0.2965, 0.8894, 0.6913], ["Ca", 0.1399, 0.4133, 0.7296], ["Ca", 0.874, 0.5797, 0.0304], ["Ca", 0.5426, 0.8613, 0.2232], ["O", 0.4883, 0.0468, 0.0524], ["N", 0.6477, 0.7926, 0.62]]}, "run_times": ["r²SCAN and HSE06 on the channel's crystal in our DFT code (4 atoms): 11 s on 16 vCPUs (Intel Xeon).", "melt, quench and vibrations of the glass with PET-MAD, 6 runs (116 atoms): 1,103 to 1,540 s each on 4 vCPUs (AMD EPYC, Intel Xeon).", "r²SCAN relaxation of the glass in our DFT code, 6 runs (116 atoms): 385 to 1,664 s each on 16 vCPUs (Intel Xeon).", "levels of the glass in our DFT code, once with HSE06 and twice with dielectric-dependent PBE0, 6 runs (116 atoms): 487 to 954 s each on 16 vCPUs (Intel Xeon).", "melt and quench of the insulator on the channel with PET-MAD, 10 runs (297 atoms): 513 to 1,358 s each on 16 vCPUs (AMD EPYC, Intel Xeon).", "r²SCAN relaxation of the stack in our DFT code, 10 runs (387 atoms): 1,039 to 2,640 s each on 16 vCPUs (Intel Xeon)."]}